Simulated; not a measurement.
{"series": "The resistance of the (10-17)[1-210] symmetric tilt boundary in hcp conductors", "what_changes": "the conductor, and with it any crystal structure and the boundary's lowest form, such as which element lies on its plane", "about": "These values are gathered from the members' own records, and the series may have further members that aren't given here. A pair of members is compared in the methods that have both. The methods disagree on it if two put it in opposite orders, each by more than any stated margin, and it's otherwise too close to tell if one is within that margin. Signs are counted likewise. A percentage is null where the mean size is within the margin. Agreement between methods doesn't show that they're right.", "quantities": [{"quantity": "the specific resistance at 300 K, in fΩ m²", "methods_and_checks": [{"for": ["Co (hcp)"], "about": "The resistance leaves out the perfect crystals' ballistic one. In a magnet each spin's resistance is found alone, and the two are combined in parallel. This method missed its lab check. As a share of what measured polycrystals show for each boundary crossed, which is itself uncertain by up to twofold, the median resistance of clean coincidence boundaries was about 90% in Al, 20% in Cu and 20% in Ni. Against less certain measurements it was about 50% in Au and 80% in Mo. Aluminium's coherent twin resisted 9 times as much as in its one measurement, in each of two programs. Earlier studies by this method missed too, as real boundaries in bulk metals resisted more than the calculated ones."}, {"for": ["Ru (hcp)"], "about": "Landauer transmission from plane-wave DFT, in r²SCAN, PBEsol and LAK (the meta-GGA of Lebeda, Aschebrock and Kümmel), across one flat, ordered boundary that r²SCAN relaxed from potentials' proposals. The resistance leaves out the perfect crystals' ballistic one. This method missed its lab check. As a share of what measured polycrystals show for each boundary crossed, which is itself uncertain by up to twofold, the median resistance of clean coincidence boundaries was about 90% in Al, 20% in Cu and 20% in Ni. Against less certain measurements it was about 50% in Au and 80% in Mo. Aluminium's coherent twin resisted 9 times as much as in its one measurement, in each of two programs. Earlier studies by this method missed too, as real boundaries in bulk metals resisted more than the calculated ones."}], "members": [{"member": "Co (hcp)"}, {"member": "Ru (hcp)", "note": "In the transmission's longer slab r²SCAN leaves a force of 0.11 eV/Å on a relaxed atom.", "r²SCAN": 0.687, "PBEsol": 0.689, "LAK": 0.689}]}]}